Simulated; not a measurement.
{"formula": "Li2SrPaF8", "space_group": "I-4", "property": "orbital make-up of the electronic states", "method": {"name": "r²SCAN, with Löwdin's projections of the states", "program": "our DFT code", "known_error": "In our tests on 61 crystals, our DFT code and VASP agreed within 0.05 eV on a centre and 1 point on a share nine times in ten, but another choice of orbitals often changes a share by 10 to 60% of itself, and typically moves a centre by 0.1 eV, or by 0.3 for an early metal's d and 0.7 for a metal's p."}, "notes": ["Our DFT code projects the states on free atoms' orbitals, made orthogonal by Löwdin's method, and our own script averages over energy, so counts and shares are approximate.", "A shell's centre is the mean energy of the middle 80% of its filled states, over all its element's atoms, and its marks are the means around their 10% and 90% points. Its count includes its share of the bonds, so a formally empty shell has one too.", "What a shell has below the lowest energy that is counted, as in the 2s bands of N, O and F, is left out, so its count can be short.", "Energies are from the valence-band top, and states are counted down to −12 eV. A shell may have gaps between its marks, so its centre is a mean and needn't be a level. Weight in a distant band can pull a mark far out, and the centre too.", "In reality the 5f states of Pa are much changed by spin–orbit coupling and by correlation, which are left out, so their figures are only a rough guide.", "The shares of the highest filled and the lowest empty state are means over any states that are degenerate with them. Those within 0.3 eV can differ, since a flatter band nearby can outweigh that state.", "The rest of the states lies in shells that aren't named, such as most elements' outer s, or in no orbital, as between the atoms. Most metals' empty p shells aren't projected on, so their neighbours' counts and shares take in part of that weight.", "The empty d shell of Sr is projected on for the shares, and not for the counts.", "The d shells of Sr and Pa are wide enough to take in part of the neighbours' states, so their weight in the filled states can be too high.", "The remaining notes are on the crystal's structure and ground state.", "Few compounds of Pa have been made, so a missing competing phase is likelier than usual.", "A partly filled 5f shell has several states in r²SCAN, and a calculation can end in one that is up to 0.1 eV per atom above the lowest, with another gap and another ranking of the magnetic orders.", "r²SCAN puts the filled 5f levels of protactinium too high and the empty ones too low, so the real gap may be much wider than r²SCAN's, as it was by 1.5 to 2 eV in our tests of three dioxides.", "With spin–orbit coupling a gap in r²SCAN is usually too narrow, so it needn't be nearer the real one than the gap without.", "r²SCAN can choose the wrong magnetic order, or give one to a crystal that really has none."], "caution": "The crystal's structure or ground state is in some doubt; see the notes after the results.", "values": {"filled_shells": {"Pa 6d": {"electrons_per_atom": 1.1, "centre_eV": -7.49, "lower_mark_eV": -7.8, "upper_mark_eV": -6.8}, "Pa 5f": {"electrons_per_atom": 1.6, "centre_eV": -2.48, "lower_mark_eV": -7.0, "upper_mark_eV": 0.0}, "F 2p": {"electrons_per_atom": 5.6, "centre_eV": -6.43, "lower_mark_eV": -7.6, "upper_mark_eV": -5.5}}, "shares_within_0.3_eV_of_the_valence_band_top_percent": {"Pa 5f": 95, "F 2p": 4, "the rest": 1}, "shares_within_0.3_eV_of_the_conduction_band_bottom_percent": {"Pa 5f": 92, "F 2p": 5, "Pa 6d": 1, "the rest": 1}, "shares_of_the_highest_filled_state_percent": {"Pa 5f": 95, "F 2p": 4, "the rest": 1}, "shares_of_the_lowest_empty_state_percent": {"Pa 5f": 93, "F 2p": 4, "Pa 6d": 1, "the rest": 1}, "other_spins_edge_below_the_valence_band_top_eV": 5.37, "other_spins_edge_above_the_conduction_band_bottom_eV": 0.65, "top_and_bottom_have_opposite_spins": false}, "structure": {"cell": {"a": 5.289, "c": 11.462}, "sites": [["Li", "2a", 0, 0, 0], ["Li", "2c", 0, 0.5, 0.25], ["Sr", "2b", 0, 0, 0.5], ["Pa", "2d", 0, 0.5, 0.75], ["F", "8g", 0.1397, 0.2731, 0.9137], ["F", "8g", 0.1624, 0.7788, 0.3203]], "relaxed_in": "r²SCAN", "starting_structure": "a calculated one from the Alexandria database"}, "ground_state": {"method": "r²SCAN", "program": "our DFT code", "energy_above_hull_meV_per_atom": 0, "magnetic_order": "ferromagnetic", "kind_of_order_is_decided_in_this_method": false}, "notes_on_the_results": {"notes": ["The remaining notes are on the crystal's structure and ground state.", "The ground state's moments on protactinium are the spins alone, without the orbital moments that spin–orbit coupling brings. The real moments on protactinium, and their order, may be quite different, or they may vanish.", "The magnetic order is undecided, since the lowest states are too close to rank with confidence."]}, "run_times": {"this_property": ["Our DFT code, r²SCAN single point with density of states, 2 runs (12 atoms, 5×5×5 k-mesh, 12×12×12 k-mesh for the density of states, spin-polarised): 61 s to 1.7 min each on 16 vCPUs (Intel Xeon).", "Of these, the runs added for the analysis of the shells (methods run: r²SCAN) used 28 vCPU-minutes.", "Of these, the runs added for the analysis of the band edges (methods run: r²SCAN) used 16 vCPU-minutes.", "A calculation may also rest on runs that weren't added for it."]}}